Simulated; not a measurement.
{"formula": "Cd3Zn2TeSe4", "space_group": "Imm2", "property": "orbital make-up of the electronic states", "method": {"name": "r²SCAN+rVV10, with Löwdin's projections of the states", "program": "our DFT code", "known_error": "In our tests on 61 crystals, our DFT code and VASP agreed within 0.05 eV on a centre and 1 point on a share nine times in ten, but another choice of orbitals often changes a share by 10 to 60% of itself, and typically moves a centre by 0.1 eV, or by 0.3 for an early metal's d and 0.7 for a metal's p."}, "notes": ["Our DFT code projects the states on free atoms' orbitals, made orthogonal by Löwdin's method, and our own script averages over energy, so counts and shares are approximate.", "A shell's centre is the mean energy of the middle 80% of its filled states, over all its element's atoms, and its marks are the means around their 10% and 90% points. Its count includes its share of the bonds, so a formally empty shell has one too.", "In our tests against measurement (in arXiv:1505.05245 and arXiv:2007.11150), r²SCAN put the d states of Zn and Cd 1.6 to 3.2 eV too high.", "Energies are from the valence-band top, and states are counted down to −17 eV. A shell may have gaps between its marks, so its centre is a mean and needn't be a level. Weight in a distant band can pull a mark far out, and the centre too.", "The shares of the highest filled and the lowest empty state are means over any states that are degenerate with them. Those within 0.3 eV can differ, since a flatter band nearby can outweigh that state.", "These states are calculated without spin–orbit coupling, which would split Se 4p and Te 5p.", "The remaining notes are on the crystal's structure and ground state.", "Without spin–orbit coupling, a narrow gap in r²SCAN+rVV10 of a compound of Sb, Te, Hg or Tl can be too wide as well as too narrow."], "caution": "Some of these results are doubtful; see the notes after them.", "structure": {"cell": {"a": 4.215, "b": 21.477, "c": 5.929}, "sites": [["Cd", "2a", 0, 0, 0], ["Cd", "4d", 0, 0.3863, 0.0332], ["Zn", "4d", 0, 0.2042, 0.0311], ["Te", "2b", 0, 0.5, 0.804], ["Se", "4d", 0, 0.1101, 0.8001], ["Se", "4d", 0, 0.2904, 0.7558]], "relaxed_in": "r²SCAN+rVV10", "starting_structure": "a calculated one, made by putting other elements into a structure from the Materials Project or the Crystallography Open Database and relaxing it with the learned potential PET-OMat"}, "values": {"filled_shells": {"Cd 4d": {"electrons_per_atom": 10.0, "centre_eV": -8.45, "lower_mark_eV": -8.6, "upper_mark_eV": -8.1}, "Zn 3d": {"electrons_per_atom": 10.0, "centre_eV": -6.88, "lower_mark_eV": -7.1, "upper_mark_eV": -6.5}, "Te 5s": {"electrons_per_atom": 1.9, "centre_eV": -10.9, "lower_mark_eV": -11.3, "upper_mark_eV": -6.9}, "Te 5p": {"electrons_per_atom": 5.1, "centre_eV": -2.06, "lower_mark_eV": -4.8, "upper_mark_eV": -0.7}, "Se 4p": {"electrons_per_atom": 5.2, "centre_eV": -2.77, "lower_mark_eV": -5.5, "upper_mark_eV": -1.2}}, "shares_within_0.3_eV_of_the_valence_band_top_percent": {"Te 5p": 73, "Se 4p": 20, "Cd 4d": 4, "the rest": 3}, "shares_within_0.3_eV_of_the_conduction_band_bottom_percent": {"Se 4p": 8, "Te 5s": 5, "Te 5p": 2, "the rest": 85}, "shares_of_the_highest_filled_state_percent": {"Te 5p": 72, "Se 4p": 22, "Cd 4d": 4, "the rest": 2}, "shares_of_the_lowest_empty_state_percent": {"Te 5s": 6, "the rest": 94}}, "ground_state": {"method": "r²SCAN+rVV10", "program": "our DFT code", "energy_above_hull_meV_per_atom": 29, "magnetic_order": "none"}, "notes_on_the_results": {"notes": ["The rest of the states lies in shells that aren't named, such as most elements' outer s, or in no orbital, as between the atoms. At the conduction-band bottom it is so large that the named shells are a poor description. Most metals' empty p shells aren't projected on, so their neighbours' counts and shares take in part of that weight."]}, "run_times": {"this_property": ["Our DFT code, r²SCAN+rVV10 single point with density of states (10 atoms, 7×7×7 k-mesh, 14×14×14 k-mesh for the density of states): 2.4 min on 16 vCPUs (Intel Xeon)."]}}